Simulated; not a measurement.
{"formula": "Sb2Te3", "space_group": "R-3m", "property": "the elastic constants, and the bulk, shear and Young's moduli", "method": {"name": "small strains, starting from the crystal as relaxed in r²SCAN", "program": "VASP 6.6.1", "run_in": "r²SCAN", "as_run": ["VASP strained the relaxed crystal, in r²SCAN."], "by_quantity": ["bulk modulus: r²SCAN, Hill's mean"], "in_general": "The cell is strained slightly along each independent direction, its atoms are relaxed, and the elastic constants are read from the stresses, in the ground state's own method and magnetic order. The moduli are Hill's means for a dense polycrystal at 0 K. They say how a perfect crystal gives at first, and nothing of when it yields or breaks. Our DFT code, VASP or ABINIT gives the forces and stresses, and our own scripts fit the constants to them. Outside our DFT code they also relax the atoms, and they correct VASP's stress for its cutoff."}, "notes": ["VASP strained the relaxed crystal, in r²SCAN."], "caution": "Some of these results are doubtful; see the notes after them.", "structure": {"cell": {"a": 4.307, "c": 32.456}, "sites": [["Sb", "6c", 0, 0, 0.3947], ["Te", "3a", 0, 0, 0], ["Te", "6c", 0, 0, 0.2199]], "relaxed_in": "r²SCAN", "starting_structure": "a measured one from the Crystallography Open Database"}, "values": {"bulk_modulus_in_GPa": 18, "shear_modulus_in_GPa": 12, "Young's_modulus_in_GPa": 30}, "notes_on_the_results": {"notes": ["Elastic constants in GPa (atoms relaxed under strains of about 1%, x along a and y in the plane of a and b): C₁₁ = 66.0, C₁₂ = 17.3, C₁₃ = 8.0, C₃₃ = 12.8, C₄₄ = 7.0, C₁₄ = −3.6.", "A polycrystal, by Hill's mean: bulk modulus 17.8 GPa, shear modulus 12.1 GPa, Young's modulus 29.6 GPa, Poisson's ratio 0.22. The crystal is so anisotropic that the mean is only a rough guide, since Reuss's and Voigt's bounds put the bulk modulus between 12.2 and 23.5 GPa and the shear modulus between 9.1 and 15.1 GPa."]}, "run_times": {"this_calculation": ["The learned potential PET-OMat, finite-difference Hessian to precondition DFT's relaxation, 5 runs (5 atoms): 7 to 9 s each on 4 vCPUs (AMD EPYC), summing to 40 s.", "VASP, r²SCAN relaxation in a fixed cell for the elastic constants, 5 runs (5 atoms, 392 k-points): from 3.2 min (3 steps) to 8.3 min (4 steps) on 16 vCPUs, summing to 29 min.", "VASP, r²SCAN single point for the elastic constants (5 atoms, 392 k-points): 1.8 min on 4 vCPUs (AMD EPYC).", "Together these used 7.9 vCPU-hours."]}}